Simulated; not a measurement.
{"formula": "HfTiFeCo", "space_group": "F-43m", "property": "magnetic ground state among collinear orders", "method": {"name": "r²SCAN", "program": "dft", "known_error": "On metals of V to Ni other than oxides and halides in our tests, it told rightly whether a magnet has a net moment or is an antiferromagnet in 82 of 96, made strong magnets' net moments 14% too large on average, and gave moments to 13 of 22 that have no magnetic order. Its competing phases and elements may have used any of our builds. Put on one zero, their energies agreed within 0.13 meV per atom in nine of ten, but about one magnetic run in fifty ended in another state."}, "notes": ["The moments are spins alone, and a site's is that within a sphere whose radius is about 0.4 of its atom's shortest bond.", "The values with spin–orbit coupling rest on a further run, with no atom moved and the spins started along c. All the others leave it out.", "The polarisation is averaged over about 0.1 eV.", "Moments that are too large can reverse the polarisation's sign, as they do in iron.", "r²SCAN puts the magnetic metals Cr, Fe and Co too low in energy beside many of their compounds, so one that has been made can seem unstable, most of all where that element is among its competing phases.", "In our tests r²SCAN made most magnetic metals' net moments too large, a few by over half. A weak moment can be several times too large, and even a large one may not be real."], "caution": "Some of these results are doubtful; see the notes after them.", "structure": {"cell": {"a": 6.148}, "sites": [["Hf", "4a", 0, 0, 0], ["Ti", "4b", 0.5, 0.5, 0.5], ["Fe", "4c", 0.25, 0.25, 0.25], ["Co", "4d", 0.75, 0.75, 0.75]], "relaxed_in": "r²SCAN", "starting_structure": "a calculated one from the Alexandria database"}, "values": {"magnetic_order": "ferrimagnetic", "kind_of_order_is_decided_in_this_method": true, "net_moment_μB_per_formula_unit": 1.09, "magnetisation_T": 0.22, "site_moments_μB": {"Hf": -0.26, "Ti": -0.63, "Fe": 1.42, "Co": 1.29}, "spin_polarisation_at_fermi_level_percent": 70, "with_spin_orbit": {"sizes_of_spin_moments_μB": {"Hf": 0.26, "Ti": 0.63, "Fe": 1.42, "Co": 1.29}, "net_spin_moment_μB_per_formula_unit": 1.09}, "without_it_on_the_same_k_points": {"sizes_of_spin_moments_μB": {"Hf": 0.27, "Ti": 0.63, "Fe": 1.42, "Co": 1.29}, "net_spin_moment_μB_per_formula_unit": 1.08}, "list_of_orders": [{"order": "the ground state's order (spins opposed in all of the Fe–Ti pairs at 2.66 Å and none of the Co–Fe pairs at 3.07 Å)", "energy_meV_per_magnetic_atom": 0}, {"order": "spins opposed in 1/3 of the Co–Fe pairs at 3.07 Å (no moment on Ti and 1.1 μB on Fe)", "energy_meV_per_magnetic_atom": 64}, {"order": "spins opposed in half of the Co–Fe pairs at 3.07 Å (0.1 μB on Ti and 0.6 μB on Fe)", "energy_meV_per_magnetic_atom": 128}]}, "ground_state": {"method": "r²SCAN", "program": "dft", "energy_above_hull_meV_per_atom": 48}, "notes_on_the_results": {"notes": ["By their coarse meshes of k-points, the list's energies can be several meV off.", "This is the lowest state found from 16 collinear starts. The list's distances and energies, per Fe or Co atom, are from rougher runs with fewer k-points, on the structure relaxed from parallel spins. Some spins of a parallel start turned over by themselves, so there is no relaxed parallel state to compare with. The list leaves out further states, from +128 up."]}}